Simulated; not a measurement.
{"formula": "TlBi2CrO6", "space_group": "R3", "property": "effective masses", "method": {"name": "r²SCAN+U without spin–orbit coupling or phonons, as the bare bands' conductivity masses, averaged over each edge's carriers at 300 K", "program": "The DFT code and BoltzTraP2 26.3.1", "known_error": "We have no test on magnets, whose masses depend strongly on the functional and the U."}, "notes": ["A carrier's mass is the harmonic mean over directions.", "The distance to the next band is the least at one k-point, among the states within 0.1 eV of the edge.", "A density-of-states mass is that of one band with both spins which would hold as many carriers.", "Spin–orbit coupling on its heavy atoms can change the masses markedly.", "The moments are held in their order, which a real crystal may have lost at 300 K. Another order, even of nearly the same energy, can halve or double a heavy mass.", "These masses can depend strongly on the U, and with the same U two codes differed by a quarter in one of our tests. Real carriers in such a crystal may hop as small polarons, which are left out.", "Coordinates of k are in the reciprocal axes of the conventional cell.", "The remaining notes are on the crystal's structure and ground state.", "In our tests on oxides, the gap in r²SCAN with a U missed measured ones by 0.5 eV on average, and was about as often too wide as too narrow.", "r²SCAN+U can choose the wrong magnetic order, or give one to a crystal that really has none."], "caution": "Some of these results are doubtful; see the notes after them.", "structure": {"cell": {"a": 5.791, "c": 14.228}, "sites": [["Bi", "3a", 0, 0, 0], ["Bi", "3a", 0, 0, 0.4932], ["Tl", "3a", 0, 0, 0.2243], ["Cr", "3a", 0, 0, 0.7089], ["O", "9b", 0.0988, 0.3874, 0.2814], ["O", "9b", 0.0842, 0.7416, 0.7744]], "relaxed_in": "r²SCAN+U (U = 1 eV on Cr)", "starting_structure": "a guess, made by putting other elements into a known structure and scaling its cell"}, "values": {"electron_mass_mₑ": 0.73, "electron_masses_by_direction_mₑ": {"in the ab plane": 0.72, "along c": 0.76}, "electron_density_of_states_mass_mₑ": 0.96, "effective_density_of_conduction_states_at_300_K_per_cm3": 2.4e+19, "conduction_bottom_at": "zone-boundary point k = (0, 0.5, 1)", "distance_to_the_next_conduction_band_of_its_spin_eV": 1.74, "distance_to_the_conduction_bottom_of_the_other_spin_eV": 0.29, "hole_mass_mₑ": 3.0, "hole_masses_by_direction_mₑ": {"in the ab plane": 2.4, "along c": 5.4}, "hole_density_of_states_mass_mₑ": 4.6, "effective_density_of_valence_states_at_300_K_per_cm3": 2.5e+20, "valence_top_at": "zone-boundary point k = (0, 0.5, 1)", "distance_to_the_next_valence_band_of_its_spin_eV": 0.3, "distance_to_the_valence_top_of_the_other_spin_eV": 0.71}, "ground_state": {"method": "r²SCAN+U", "program": "dft", "energy_above_hull_meV_per_atom": 97, "magnetic_order": "ferromagnetic", "kind_of_order_is_decided_in_this_method": false}, "notes_on_the_results": {"notes": ["The gap of these bands, 1.38 eV, is well under HSE06's, 2.33, but HSE06 can overstate the gaps of such compounds, so either may be the nearer.", "The remaining notes are on the crystal's structure and ground state.", "The magnetic order is undecided, since the lowest states are too close to rank with confidence.", "The gap depends on the order: in r²SCAN+U and on the same k-points, another state, with opposed spins and no net moment, has a gap that is 0.25 eV wider."]}, "run_times": {"this_property": ["r²SCAN+U single point with band energies, 5 runs (10 atoms, 400 k-points, spin-polarised): from 8 s (bands at 60 k-points) to 70 s (bands at 320 k-points) on 16 vCPUs, summing to 2.9 min.", "BoltzTraP2, band interpolation and Boltzmann transport (10 atoms, 4 bands, 573 irreducible k-points): 8 s on 4 vCPUs (AMD EPYC).", "Together these used 47 vCPU-minutes."]}}